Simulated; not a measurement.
{"formula": "KSrFeCmO6", "space_group": "F-43m", "property": "Bader charges", "method": {"name": "r²SCAN+U (U = 2.5 eV on Fe), with Bader's analysis of the density", "program": "our DFT code", "known_error": "In our tests on over 100 crystals, our DFT code's and VASP's mean charges of an element differed by 0.01 e in the median, and by about 0.3 e at most, in perchlorates, where our DFT code's match a calculation with all the electrons."}, "notes": ["A Bader charge is not an oxidation state: in a salt it's usually smaller, and in an alloy it also counts how the atoms share the space.", "Our own script averages the atoms' charges, and gives any maximum of the density on a bond between two like atoms of a non-metal or metalloid to those atoms.", "Electrons between the atoms, as in an electride, count as an atom's unless the density has a maximum there.", "The values leave out spin–orbit coupling.", "The remaining notes are on the crystal's structure and ground state.", "Nearly all the compounds of Cm from which the hull is built are copies of like elements' compounds, so a missing competing phase is likelier than usual.", "The ground state's two gaps alone don't show whether spin–orbit coupling has inverted the bands.", "r²SCAN+U can choose the wrong magnetic order, or give one to a crystal that really has none."], "caution": "The crystal's structure or ground state is in some doubt; see the notes after the results.", "values": {"mean_charges_e": {"K": 0.83, "Sr": 1.66, "Fe": 1.98, "Cm": 2.35, "O": -1.14}, "mean_basin_volumes_Å3": {"K": 16.0, "Sr": 16.8, "Fe": 7.0, "Cm": 13.5, "O": 13.2}}, "structure": {"cell": {"a": 8.088}, "sites": [["K", "4a", 0, 0, 0], ["Sr", "4b", 0.5, 0.5, 0.5], ["Fe", "4c", 0.25, 0.25, 0.25], ["Cm", "4d", 0.75, 0.75, 0.75], ["O", "24g", 0.0085, 0.25, 0.25]], "relaxed_in": "r²SCAN+U (U = 2.5 eV on Fe)", "starting_structure": "a guess, made by putting other elements into another crystal's structure, with its cell estimated from like compounds, by learned potentials and a fit to DFT's volumes"}, "ground_state": {"method": "r²SCAN+U", "program": "our DFT code", "energy_above_hull_meV_per_atom": 78, "magnetic_order": "ferromagnetic"}, "notes_on_the_results": {"notes": ["The remaining notes are on the crystal's structure and ground state.", "The Fe ions lie on a symmetry axis and, by a rough count from the net moment, may have their d level partly filled, and no run started from a Jahn–Teller distortion that alternates from ion to ion. So r²SCAN+U could have missed a gap that needs such a distortion, or an order of the orbitals or charges.", "The crystal comes out as a metal with its U, which suits insulators: a U favours moments, and an order of charges or orbitals that would open a gap can be missed."]}, "run_times": {"this_property": ["Our DFT code, r²SCAN+U single point with Bader charges (10 atoms, 9×9×9 k-mesh, spin-polarised): 75 s on 4 vCPUs (Intel Xeon)."]}}